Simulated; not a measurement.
{"formula": "As2Te3", "space_group": "C2/m", "property": "relaxed structure and ground state", "method": {"name": "LDA", "program": "dft", "in_general": "The crystal is relaxed with density functional theory in a plane-wave PAW code, using LDA, the local density approximation, with spin. DFT starts from a learned potential's guess (PET-MAD or PET-OMat) where that lies near the starting structure, and from the starting structure too where the guess goes far. A few collinear magnetic orders are tried wherever a moment survives, and the relaxation keeps the starting symmetry unless such an order lowers it. All this is at 0 K, for perfectly ordered crystals, without zero-point energy, spin–orbit coupling, a Hubbard U or long-range dispersion forces.", "caveats": ["Spin–orbit coupling, which is left out, may narrow or close this gap. In our tests on 257 tellurides, pooled over methods from PBE and r²SCAN to hybrids and G₀W₀, it took 0.2 eV off the gap in the median, and up to 0.6.", "Its PAW files were made for PBE, and in tests two programs' LDA formation energies typically differed by 0.01 eV per atom, and by 0.02 in oxides."]}, "values": {"volume_Å3_per_atom": 26.83, "density_g_per_cm3": 6.59, "formation_energy_eV_per_atom": -0.011, "band_gap_eV": 0.11, "least_direct_gap_eV": 0.39, "magnetic_order": "none"}, "structure": {"cell": {"a": 13.946, "b": 4.006, "c": 9.667, "beta": 96.41}, "sites": [["As", "4i", 0.1134, 0, 0.4479], ["As", "4i", 0.2999, 0, 0.8583], ["Te", "4i", 0.1223, 0, 0.9609], ["Te", "4i", 0.2819, 0, 0.3418], ["Te", "4i", 0.4729, 0, 0.7161]], "relaxed_in": "LDA", "starting_structure": "a measured one from the Crystallography Open Database", "before_relaxation": {"space_group": "C2/m", "cell": {"a": 14.337, "b": 4.015, "c": 9.887, "beta": 95.06}, "sites": [["As", "4i", 0.1129, 0, 0.4404], ["As", "4i", 0.299, 0, 0.8592], ["Te", "4i", 0.1253, 0, 0.9637], ["Te", "4i", 0.278, 0, 0.3406], ["Te", "4i", 0.4711, 0, 0.7116]]}}, "measured": ["Measured at 300 K: a = 14.337 Å, b = 4.015 Å, c = 9.887 Å and β = 95.06° (Morin et al., Inorganic Chemistry 54, 9936, 2015; COD 9017478). The relaxed volume is 5.3% smaller. In the measured cell, the relaxed fractional coordinates put every atom within 0.08 Å of its measured place."], "notes_on_the_results": {"notes": ["Relaxed As₂Te₃: space group C2/m, 10 atoms in the primitive cell, 26.83 Å³ per atom, 6.59 g/cm³", "Neighbours: As1 has 5 Te (1 at 2.67, 2 at 2.75 and 2 at 3.10 Å). As2 has 6 Te at 2.77 to 2.93 Å. Te1 has 3 As (1 at 2.77 and 2 at 2.80 Å). Te2 has 5 As (1 at 2.67, 2 at 2.93 and 2 at 3.10 Å). Te3 has 3 As (2 at 2.75 and 1 at 2.91 Å).", "The strongest bonds, judged by their lengths, form layers, and the shortest contact between those is As–As at 3.43 Å.", "DFT ends in this structure both from the starting structure and from a learned potential's guess.", "Formation energy: −0.011 eV per atom, from grey As (space group R-3m) and trigonal Te (space group P3_121).", "Magnetism: no moments survive from a start with parallel spins.", "Band gap (LDA): 0.11 eV, indirect, from a point near k = (0.02, 0, −0.32) to the zone-boundary point k = (1, 0, 0). The least direct gap is 0.39 eV, at a point near k = (0.1, 0, 0.28). Spin–orbit coupling, which is left out, may narrow or close this gap. In our tests on 257 tellurides, pooled over methods from PBE and r²SCAN to hybrids and G₀W₀, it took 0.2 eV off the gap in the median, and up to 0.6. Here k is in the reciprocal axes of the conventional cell."]}, "run_times": {"this_calculation": ["LDA single point, 4 runs (10 atoms): from 4 s (48 k-points, light settings) to 8 s (40 k-points, spin-polarised) on 4 vCPUs (AMD EPYC), summing to 26 s.", "LDA relaxation, 3 runs (10 atoms): from 9 s (144 k-points, 6 steps) to 13 s (96 k-points, 8 steps) on 16 vCPUs (AMD EPYC), summing to 35 s.", "LDA relaxation, 2 runs (10 atoms, 40 k-points, 6 steps): 9 to 29 s each on 4 vCPUs.", "LDA single point with band energies (10 atoms, 96 k-points, bands at 140 k-points): 8 s on 16 vCPUs (AMD EPYC).", "LDA single point with band energies, 5 runs (10 atoms, 96 k-points): from 7 s (bands at 10 k-points) to 11 s (bands at 50 k-points) on 4 vCPUs (AMD EPYC), summing to 46 s.", "Together these used 19 vCPU-minutes."]}}